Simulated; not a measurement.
{"series": "Loss of NSi2H6 from MCl3(NSi2H6) as a radical, in the gas", "what_changes": "the central atom, M", "about": "These values are gathered from the members' own records, and the series may have further members that aren't given here. A pair of members is compared in the methods that have both. The methods disagree on it if two put it in opposite orders, each by more than any stated margin, and it's otherwise too close to tell if one is within that margin. Signs are counted likewise. A percentage is null where the mean size is within the margin. Agreement between methods doesn't show that they're right.", "quantities": [{"quantity": "the reaction's enthalpy at 298 K, in kJ/mol", "methods_and_checks": [{"for": ["TiCl3(NSi2H6)", "ZrCl3(NSi2H6)", "HfCl3(NSi2H6)"], "about": "Single points, in Gaussian bases, on PBE0-D3(BJ) structures, with shared vibrational and spin–orbit terms. CCSD(T) is in a triple-zeta basis, with MP2's correction to quadruple zeta. A member may never have been made. The check that follows covers only the members that are marked as within it. On 30 measured transition metals' bond enthalpies (nearly all to F, Cl or methyl, and none of them to Zr or Hf), ωB97M-V is off by a mean of 18 kJ/mol (4.8%), and passes the marks that were set beforehand."}, {"for": ["SiCl3(NSi2H6)", "GeCl3(NSi2H6)", "SnCl3(NSi2H6)"], "about": "Single points, in Gaussian bases, on PBE0-D3(BJ) structures, with shared vibrational and spin–orbit terms. CCSD(T) is in a triple-zeta basis, with MP2's correction to quadruple zeta. A member may never have been made. The check that follows covers only the members that are marked as within it. On 36 measured main-group bond enthalpies (nearly all to H, halogens or alkyls, and none of them to Ga or In), ωB97M-V is off by a mean of 10 kJ/mol (3.1%), and passes the marks that were set beforehand."}], "members": [{"member": "TiCl3(NSi2H6)", "note": "ωB97M-V's reaction energy is 39 kJ/mol below CCSD(T)'s 394 (both electronic), so the main value is unsure.", "ωB97M-V": 345.4, "PBE0-D3(BJ)": 354.5, "r²SCAN-D4": 370.4, "ωB97M(2)": 379.7, "CCSD(T)": 384.4}, {"member": "ZrCl3(NSi2H6)", "ωB97M-V": 448.1, "PBE0-D3(BJ)": 441.6, "r²SCAN-D4": 432.4, "ωB97M(2)": 458.1, "CCSD(T)": 459.4}, {"member": "HfCl3(NSi2H6)", "ωB97M-V": 479.0, "PBE0-D3(BJ)": 467.9, "r²SCAN-D4": 458.2, "ωB97M(2)": 489.5, "CCSD(T)": 490.2}, {"member": "SiCl3(NSi2H6)", "ωB97M-V": 488.7, "PBE0-D3(BJ)": 462.2, "r²SCAN-D4": 443.7, "ωB97M(2)": 493.6, "CCSD(T)": 490.4}, {"member": "GeCl3(NSi2H6)", "ωB97M-V": 372.0, "PBE0-D3(BJ)": 358.9, "r²SCAN-D4": 340.0, "ωB97M(2)": 389.7, "CCSD(T)": 391.0}, {"member": "SnCl3(NSi2H6)", "ωB97M-V": 325.3, "PBE0-D3(BJ)": 309.8, "r²SCAN-D4": 292.6, "ωB97M(2)": 339.9, "CCSD(T)": 338.7}], "agreement": {"margin": 4.0, "all methods": {"on_each_member's_sign": {"agree": 6, "disagree": 0}, "on_each_pair's_order": {"agree": 13, "disagree": 2}}, "PBE0-D3(BJ) against ωB97M-V": {"on_each_member's_sign": {"agree": 6, "disagree": 0}, "on_each_pair's_order": {"agree": 14, "disagree": 1}, "mean_difference": -10.6, "mean_absolute_difference_as_percent_of_the_mean_size": 3.3, "mean_absolute_difference_in_changes_between_members_as_percent_of_their_mean_size": 16.0}, "r²SCAN-D4 against ωB97M-V": {"on_each_member's_sign": {"agree": 6, "disagree": 0}, "on_each_pair's_order": {"agree": 13, "disagree": 2}, "mean_difference": -20.2, "mean_absolute_difference_as_percent_of_the_mean_size": 7.0, "mean_absolute_difference_in_changes_between_members_as_percent_of_their_mean_size": 31.9}, "ωB97M(2) against ωB97M-V": {"on_each_member's_sign": {"agree": 6, "disagree": 0}, "on_each_pair's_order": {"agree": 15, "disagree": 0}, "mean_difference": 15.3, "mean_absolute_difference_as_percent_of_the_mean_size": 3.7, "mean_absolute_difference_in_changes_between_members_as_percent_of_their_mean_size": 13.5}, "CCSD(T) against ωB97M-V": {"on_each_member's_sign": {"agree": 6, "disagree": 0}, "on_each_pair's_order": {"agree": 14, "disagree": 0, "too_close_to_tell": 1}, "mean_difference": 15.9, "mean_absolute_difference_as_percent_of_the_mean_size": 3.9, "mean_absolute_difference_in_changes_between_members_as_percent_of_their_mean_size": 16.4}}}, {"quantity": "the length of the bond that breaks, in Å", "methods_and_checks": ["Relaxed in PBE0-D3(BJ), in the DFT code. On 33 measured gas-phase bond lengths, PBE0-D3(BJ) is off by a mean of 0.009 Å (0.5%), and passes the marks that were set beforehand."], "members": [{"member": "TiCl3(NSi2H6)", "PBE0-D3(BJ)": 1.837}, {"member": "ZrCl3(NSi2H6)", "PBE0-D3(BJ)": 2.004}, {"member": "HfCl3(NSi2H6)", "PBE0-D3(BJ)": 1.996}, {"member": "SiCl3(NSi2H6)", "PBE0-D3(BJ)": 1.691}, {"member": "GeCl3(NSi2H6)", "PBE0-D3(BJ)": 1.796}, {"member": "SnCl3(NSi2H6)", "PBE0-D3(BJ)": 1.993}]}]}